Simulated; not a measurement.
{"formula": "CaMg2MnSe4", "space_group": "I4/mmm", "property": "band gap", "method": {"name": "HSE06, without phonons or spin–orbit coupling", "program": "dft", "known_error": "In our tests on eight chalcogenides of divalent manganese, HSE06 missed the measured gap by 0.3 eV on average, and was about 1 eV too narrow in the one oxide."}, "notes": ["Whether the gap is direct is judged in the zone of the magnetic cell, which is twice as large as the crystal's primitive cell and folds its bands.", "The remaining notes are on the crystal's structure and ground state.", "r²SCAN can choose the wrong magnetic order, or give one to a crystal that really has none."], "structure": {"cell": {"a": 5.63, "c": 11.053}, "sites": [["Ca", "2a", 0, 0, 0], ["Mg", "4d", 0, 0.5, 0.25], ["Mn", "2b", 0, 0, 0.5], ["Se", "4c", 0, 0.5, 0], ["Se", "4e", 0, 0, 0.2623]], "relaxed_in": "r²SCAN", "starting_structure": "a calculated one from the Alexandria database"}, "values": {"band_gap_eV": 2.21, "gap_type": "indirect", "least_direct_gap_eV": 2.63}, "ground_state": {"method": "r²SCAN", "program": "dft", "energy_above_hull_meV_per_atom": 56, "band_gap_eV": 1.78, "magnetic_order": "antiferromagnetic"}, "run_times": {"this_property": ["HSE06 single point with band energies (16 atoms, 3×3×3 k-mesh, bands at 6 k-points, spin-polarised): 34 s on 16 vCPUs (AMD EPYC).", "PBEsol+U single point (16 atoms, 8 k-points, spin-polarised): 7 s on 4 vCPUs (AMD EPYC).", "HSE06 single point (16 atoms, 3×3×3 k-mesh, spin-polarised): 24 s on 16 vCPUs (AMD EPYC).", "Together these used 16 vCPU-minutes."]}}